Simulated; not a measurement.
{"formula": "K2ScCrS4", "space_group": "P2/m", "property": "magnetic ground state among collinear orders", "method": {"name": "r²SCAN", "program": "dft", "known_error": "On insulators without a U in our tests, it told rightly whether a magnet has a net moment or is an antiferromagnet in 124 of 135, missed measured ordered moments by 0.4 μB on average, and gave an order to 9 of 22 that really have none. Its competing phases and elements may have used any of our builds. Put on one zero, their energies agreed within 0.13 meV per atom in nine of ten, but about one magnetic run in fifty ended in another state."}, "notes": ["The moments are spins alone, and a site's is that within a sphere whose radius is about 0.4 of its atom's shortest bond.", "A label such as S2 counts that element's sites, in the structure's order."], "caution": "Some of these results are doubtful; see the notes after them.", "values": {"magnetic_order": "antiferromagnetic", "kind_of_order_is_decided_in_this_method": true, "net_moment_μB_per_formula_unit": 0.0, "site_moments_μB": {"Cr": [2.85, -2.85], "S2": [0.05, -0.05]}, "list_of_orders": [{"order": "the ground state's order (spins opposed in none of the Cr–Cr pairs at 3.74 Å, all at 6.45 Å, none at 7.48 Å and all at 7.53 Å)", "energy_meV_per_magnetic_atom": -3.6}, {"order": "spins opposed in none of the Cr–Cr pairs at 3.74 Å, all at 6.45 Å, none at 7.48 Å and none at 7.53 Å", "energy_meV_per_magnetic_atom": -3.4}, {"order": "spins opposed in none of the Cr–Cr pairs at 3.74 Å, none at 6.45 Å, none at 7.48 Å and all at 7.53 Å", "energy_meV_per_magnetic_atom": -0.4}, {"order": "parallel spins", "energy_meV_per_magnetic_atom": 0}, {"order": "spins opposed in all of the Cr–Cr pairs at 3.74 Å, none at 6.45 Å, none at 7.48 Å and none at 7.53 Å", "energy_meV_per_magnetic_atom": 20}]}, "structure": {"cell": {"a": 6.451, "b": 3.739, "c": 7.528, "beta": 106.79}, "sites": [["K", "1a", 0, 0, 0], ["K", "1e", 0.5, 0.5, 0], ["Sc", "1f", 0, 0.5, 0.5], ["Cr", "1g", 0.5, 0, 0.5], ["S", "2m", 0.2418, 0, 0.6901], ["S", "2n", 0.2848, 0.5, 0.3172]], "relaxed_in": "r²SCAN", "starting_structure": "a calculated one from the Alexandria database"}, "ground_state": {"method": "r²SCAN", "program": "dft", "energy_above_hull_meV_per_atom": 26}, "notes_on_the_results": {"notes": ["By their coarse meshes of k-points, the list's energies can be several meV off.", "Spins are parallel out to 3.74 Å, and opposed in all of the Cr–Cr pairs at 6.45 Å and in all at 7.46 Å. The spins form alternating (1 0 −1) layers, 5.5 Å apart.", "This is the lowest state found from ten collinear starts. The list's distances and energies, per Cr, are from rougher runs with fewer k-points, on the structure relaxed from parallel spins. With the full k-points, and relaxed only where that promised a gain, this state lies 3.6 meV per Cr below parallel spins. Relaxing this order promised next to no gain, so its structure is the one to which the parallel start relaxed. The list leaves out further states, from +7.8 up.", "Without a U, the gap in r²SCAN of a compound with moments on an open d shell can be several times too narrow."]}}